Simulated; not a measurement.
{"formula": "Sc2Fe3Si5", "space_group": "P4/mnc", "property": "surface energy and work function", "of": {"face": "(1 1 0)", "terminations": ["half a plane of Sc, with Si at 0.16 Å beneath it as cut", "half a plane of Sc, with Fe at 0.71 Å beneath it as cut"]}, "method": {"name": "r²SCAN on a slab", "program": "dft"}, "notes": ["The cut leaves half of one plane on each side, and a face that ends in a whole plane can have very different values.", "The slab's two sides differ, so its energy and stress are their means, and any pair of numbers is in the order of the terminations.", "The slab is bare and stoichiometric. A learned potential (PET-OMat) chose its cut and starting positions, from which r²SCAN relaxed it, with its middle held."], "caution": "Some of these results are doubtful; see the notes after them.", "structure": {"cell": {"a": 10.092, "c": 5.244}, "sites": [["Sc", "8h", 0.069, 0.2367, 0], ["Fe", "4d", 0, 0.5, 0.25], ["Fe", "8h", 0.3564, 0.623, 0], ["Si", "4e", 0, 0, 0.2492], ["Si", "8g", 0.1775, 0.6775, 0.25], ["Si", "8h", 0.1812, 0.4732, 0]], "relaxed_in": "r²SCAN", "starting_structure": "a calculated one from the Materials Project", "slab": {"atoms": 80, "thickness_A": 14.3, "surface_cell": {"a": 5.24, "b": 14.27, "gamma": 90.0}}}, "values": {"mean_surface_energy_J_per_m2": null, "work_function_eV": null}, "ground_state": {"method": "r²SCAN", "program": "dft", "energy_above_hull_meV_per_atom": 0, "magnetic_order": "antiferromagnetic", "kind_of_order_is_decided_in_this_method": false}, "notes_on_the_results": {"notes": ["The slab, or the cell that it's set against, may not have kept the crystal's state of spins and orbitals. So its figures are unreliable, and none is given as a value.", "The cut breaks 22.7 Sc–Si (2.64 to 2.94 Å), 13.4 Fe–Si (2.30 to 2.53 Å), 5.3 Fe–Fe (2.70 Å), 5.3 Sc–Fe (2.96 to 3.04 Å), 5.3 Sc–Sc (3.52 Å) and 5.3 Si–Si (2.44 Å) bonds per nm², for the two new faces together.", "The remaining notes are on the crystal's structure and ground state.", "The magnetic order is undecided, since the lowest states are too close to rank with confidence. DFT often gives a metal weak moments that the real one lacks, so this one's may not be real."], "on_the_method": {"known_error": "None applies, since it gives no value."}}, "run_times": {"this_property": ["The learned potential PET-OMat, first guess at the structure, which DFT may not use (40 atoms): 10 s on 4 vCPUs (AMD EPYC).", "The learned potential PET-OMat, screening and relaxations of candidate slabs, 4 runs: from 49 s (at most 96 atoms, 1 face) to 2.2 min (at most 155 atoms, 5 faces) on 16 vCPUs (Intel Xeon), summing to 5.0 min.", "r²SCAN relaxation in a fixed cell, 5 runs (spin-polarised, cell with vacuum): from 8.3 min (80 atoms, 21 k-points, 7 steps) to 24 min (80 atoms, 28 k-points, 8 steps) on 16 vCPUs (Intel Xeon), summing to 85 min.", "r²SCAN single point, 8 runs (spin-polarised): from 2.6 min (40 atoms, 420 k-points) to 34 min (80 atoms, 66 k-points, cell with vacuum) on 16 vCPUs, summing to 72 min.", "Together these used 43 vCPU-hours.", "These runs were for 5 cuts of its faces together."]}}